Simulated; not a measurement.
{"formula": "C12H12Br6N6Re", "space_group": "P-1", "property": "electric field gradients and quadrupole couplings", "method": {"name": "r²SCAN+rVV10", "program": "dft", "known_error": "In our tests on 74 crystals, none a known magnet or with a U, 83 quadrupole couplings lay typically 10% from the measured ones, but small ones can be far off, and in four salts with nearly degenerate d orbitals Fe's Mössbauer splittings were mostly 1.6 to 3 times too large."}, "notes": ["The gradients are for atoms at rest. Vzz is the tensor's principal value of largest size. A coupling is the size of eQVzz/h, for the isotope's tabulated quadrupole moment Q (Stone, IAEA, INDC(NDS)-0833, 2021). A site's number counts its element's sites in the structure's order. The gradients are calculated with harder PAW data than usual, which can change the gradients at elements other than Re by about a tenth.", "Spin–orbit coupling is left out, which can move the gradients at and beside Re. In our tests it moved some heavy elements' by next to nothing, and Bi's in Bi₂Se₃ by over half.", "The gradients are those of the magnetic state, whose order, uneven filling of the orbitals or slight distortion can give a site a gradient or an asymmetry that the structure's symmetry forbids. Where it makes a site's atoms differ, the largest is given. An NQR line leaves out the hyperfine field of that order, which would split it.", "Our tests had no ²H, and no ¹⁴N in a molecule. Where water or a CH₃, NH₃ or NH₄ group turns, a measured coupling is an average, and can be far smaller.", "The remaining notes are on the crystal's structure and ground state.", "Without a U, the gap in r²SCAN+rVV10 of a compound with moments on an open d shell can be several times too narrow.", "With spin–orbit coupling a gap in r²SCAN+rVV10 is usually too narrow, so it needn't be nearer the real one than the gap without.", "The magnetic orders were compared without spin–orbit coupling, which is strong on Re, and can change which is lowest.", "r²SCAN+rVV10 can choose the wrong magnetic order, or give one to a crystal that really has none."], "caution": "Some of these results are doubtful; see the notes after them.", "structure": {"cell": {"a": 7.306, "b": 8.038, "c": 8.622, "alpha": 86.89, "beta": 77.81, "gamma": 83.64}, "sites": [["Re", "1a", 0, 0, 0], ["C", "2i", 0.1968, 0.4082, 0.5264], ["C", "2i", 0.2316, 0.5466, 0.5992], ["C", "2i", 0.2464, 0.3908, 0.3599], ["C", "2i", 0.322, 0.6669, 0.4976], ["C", "2i", 0.3337, 0.5108, 0.2591], ["C", "2i", 0.3728, 0.6495, 0.3323], ["N", "2i", 0.3846, 0.8145, 0.5228], ["N", "2i", 0.4609, 0.7886, 0.278], ["N", "2i", 0.4682, 0.8869, 0.3917], ["H", "2i", 0.1267, 0.31, 0.599], ["H", "2i", 0.1903, 0.5619, 0.7263], ["H", "2i", 0.2117, 0.2803, 0.3098], ["H", "2i", 0.3679, 0.4987, 0.1316], ["H", "2i", 0.3749, 0.8715, 0.628], ["H", "2i", 0.4807, 0.1761, 0.8356], ["Br", "2i", 0.0224, 0.9844, 0.2872], ["Br", "2i", 0.1237, 0.2823, 0.9736], ["Br", "2i", 0.3332, 0.8561, 0.9213]], "relaxed_in": "r²SCAN+rVV10", "starting_structure": "a measured one from the Crystallography Open Database"}, "values": {"sites": {"Re": {"Vzz_1e21_V_per_m2": 8.69, "asymmetry": 0.17, "Vzz_axis": "towards a neighbouring Br", "isotope": "187Re", "quadrupole_coupling_size_MHz": 407, "highest_NQR_line_MHz": 122}, "C1": {"Vzz_1e21_V_per_m2": 4.02, "asymmetry": 0.14}, "C2": {"Vzz_1e21_V_per_m2": 3.23, "asymmetry": 0.5}, "C3": {"Vzz_1e21_V_per_m2": 4.07, "asymmetry": 0.12}, "C4": {"Vzz_1e21_V_per_m2": -3.15, "asymmetry": 0.18}, "C5": {"Vzz_1e21_V_per_m2": 3.12, "asymmetry": 0.49}, "C6": {"Vzz_1e21_V_per_m2": -3.17, "asymmetry": 0.16}, "N1": {"Vzz_1e21_V_per_m2": 5.08, "asymmetry": 0.72, "isotope": "14N", "quadrupole_coupling_size_MHz": 2.51, "highest_NQR_line_MHz": 2.33}, "N2": {"Vzz_1e21_V_per_m2": 5.06, "asymmetry": 0.82, "isotope": "14N", "quadrupole_coupling_size_MHz": 2.5, "highest_NQR_line_MHz": 2.39}, "N3": {"Vzz_1e21_V_per_m2": -8.83, "asymmetry": 0.61, "isotope": "14N", "quadrupole_coupling_size_MHz": 4.36, "highest_NQR_line_MHz": 3.94}, "H1": {"Vzz_1e21_V_per_m2": 2.66, "asymmetry": 0.05, "isotope": "2H", "quadrupole_coupling_size_MHz": 0.184, "highest_NQR_line_MHz": 0.14}, "H2": {"Vzz_1e21_V_per_m2": 2.73, "asymmetry": 0.06, "isotope": "2H", "quadrupole_coupling_size_MHz": 0.189, "highest_NQR_line_MHz": 0.144}, "H3": {"Vzz_1e21_V_per_m2": 2.68, "asymmetry": 0.05, "isotope": "2H", "quadrupole_coupling_size_MHz": 0.185, "highest_NQR_line_MHz": 0.141}, "H4": {"Vzz_1e21_V_per_m2": 2.83, "asymmetry": 0.07, "isotope": "2H", "quadrupole_coupling_size_MHz": 0.195, "highest_NQR_line_MHz": 0.15}, "H5": {"Vzz_1e21_V_per_m2": 2.96, "asymmetry": 0.14, "isotope": "2H", "quadrupole_coupling_size_MHz": 0.204, "highest_NQR_line_MHz": 0.16}, "H6": {"Vzz_1e21_V_per_m2": 3.07, "asymmetry": 0.17, "isotope": "2H", "quadrupole_coupling_size_MHz": 0.212, "highest_NQR_line_MHz": 0.168}, "Br1": {"Vzz_1e21_V_per_m2": 32.9, "asymmetry": 0.07, "isotope": "79Br", "quadrupole_coupling_size_MHz": 246, "highest_NQR_line_MHz": 123}, "Br2": {"Vzz_1e21_V_per_m2": 33.2, "asymmetry": 0.14, "isotope": "79Br", "quadrupole_coupling_size_MHz": 248, "highest_NQR_line_MHz": 124}, "Br3": {"Vzz_1e21_V_per_m2": 32.4, "asymmetry": 0.14, "isotope": "79Br", "quadrupole_coupling_size_MHz": 242, "highest_NQR_line_MHz": 121}}}, "ground_state": {"method": "r²SCAN+rVV10", "program": "dft", "energy_above_hull_meV_per_atom": 248, "magnetic_order": "antiferromagnetic"}, "notes_on_the_results": {"notes": ["By Löwdin's projections, Re's d orbitals hold 5.39 electrons, and dxy + dx²−y² − (dxz + dyz)/2 − dz² is +0.04, with z along the axis of Vzz. These counts move charge from anions to cations, so they compare only between sites with like neighbours, and to about 0.03 electron. A positive imbalance makes Vzz more positive, but uneven p orbitals, which aren't counted, often outweigh it.", "Where the asymmetry is near 1, Vzz's sign and axis say little.", "The remaining notes are on the crystal's structure and ground state.", "The spins lie 7.3 Å or more apart and hardly couple, so they would be paramagnetic at all but the lowest temperatures.", "The ground state's band edges weren't searched for again with spin–orbit coupling, so its gap with that may be too wide."]}, "run_times": {"this_property": ["r²SCAN+rVV10 single point with electric field gradients (74 atoms, 48 k-points, spin-polarised, 800 eV cutoff): 5.9 min on 16 vCPUs (AMD EPYC).", "r²SCAN+rVV10 single point (74 atoms, 48 k-points, spin-polarised): 74 s on 16 vCPUs (AMD EPYC).", "Together these used 1.9 vCPU-hours."]}}